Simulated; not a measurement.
{"formula": "MgMn2(PO4)2F2", "space_group": "P1", "property": "refractive index and optical absorption", "method": {"name": "r²SCAN+U by independent particles, moved to HSE06's gap, without excitons, local fields, phonons or spin–orbit coupling", "program": "dft", "known_error": "We have no test on magnets, and in our tests on 54 other crystals with direct gaps over 1.2 eV, it missed the refractive index measured below the gap by 3% on average."}, "notes": ["The onsets share the error of HSE06's gap. In our tests on 44 magnetic insulators of 3d metals, HSE06 missed the measured gap, mostly an edge of absorption, by 0.7 eV on average, and was usually too wide.", "Coordinates of k are in the reciprocal axes of the conventional cell.", "The remaining notes are on the crystal's structure and ground state.", "In our tests on oxides, the gap in r²SCAN with a U missed measured ones by 0.5 eV on average, and was about as often too wide as too narrow.", "r²SCAN+U can choose the wrong magnetic order, or give one to a crystal that really has none."], "caution": "Some of these results are doubtful; see the notes after them.", "values": {"refractive_index_at_long_wavelengths": 1.75, "electronic_permittivity": 3.08, "refractive_index_at_589_nm": 1.8, "refractive_index_at_589_nm_by_polarisation": {"at 48° from b": 1.7, "nearly perpendicular to the bc plane": 1.82, "at 35° from c": 1.88}, "birefringence_at_long_wavelengths": 0.162, "birefringence_at_589_nm": 0.184, "abbe_number": 18, "onset_of_direct_absorption_at_1_per_μm_eV": 3.26, "onset_above_band_gap_eV": 0.19, "onset_of_direct_absorption_at_10_per_μm_eV": 3.78, "direct_absorption_at_589_nm_per_μm": 0, "efficiency_of_an_ideal_solar_cell_0.5_μm_thick_by_direct_absorption_percent": 2.6}, "structure": {"cell": {"a": 5.187, "b": 5.238, "c": 7.266, "alpha": 102, "beta": 109.03, "gamma": 103.29}, "sites": [["Mg", "1a", 0, 0, 0], ["Mn", "1a", -0.0373, 0.629, 0.3143], ["Mn", "1a", 0.4442, 0.1099, 0.7936], ["P", "1a", 0.3632, 0.6682, 0.0464], ["P", "1a", 0.5581, 0.5615, 0.5732], ["O", "1a", 0.2233, 0.7848, 0.1916], ["O", "1a", 0.2304, 0.4784, 0.4582], ["O", "1a", 0.2622, 0.8113, 0.8806], ["O", "1a", 0.2528, 0.3545, 0.9698], ["O", "1a", 0.6285, 0.3956, 0.7243], ["O", "1a", 0.6895, 0.8637, 0.7104], ["O", "1a", 0.6863, 0.4922, 0.4149], ["O", "1a", 0.6963, 0.7721, 0.138], ["F", "1a", 0.1296, -0.0078, 0.5508], ["F", "1a", 0.7771, 0.2421, 0.0549]], "relaxed_in": "r²SCAN+U (U = 1.7 eV on Mn)", "starting_structure": "a calculated one from the Materials Project"}, "ground_state": {"method": "r²SCAN+U", "program": "dft", "energy_above_hull_meV_per_atom": 67, "magnetic_order": "ferromagnetic", "kind_of_order_is_decided_in_this_method": false}, "notes_on_the_results": {"notes": ["Every transition is moved up by 1.64 eV, which makes the least direct gap 3.08 eV, as in HSE06. That is also its band gap, to within 0.02 eV.", "The transition across r²SCAN+U's least direct gap, at the zone-boundary point k = (0.5, 0, −0.5), is weak: its Kane energy 2|p|²/m is 0.01 eV, as a mean over polarisations. No transition at that point up to 3.0 eV higher has a mean Kane energy of 1 eV.", "Some polarisation reaches 1 per μm at 3.16 eV, and at 3.31 eV all of them do, a spread of 0.15 eV. The first polarisation lies at 25° from a and the last at 38° from c, 75° apart.", "Up to 10 eV, the mean ε₂, smoothed by 0.1 eV, has 6 peaks, of which the lowest in energy and the most prominent are 0.70 at 3.5 eV, 1.6 at 4.8 eV, 1.7 at 6.9 eV and 1.5 at 8.1 eV.", "Sunlight (AM1.5G) offers 1.5 mA/cm² above the band gap of 3.06 eV, of which a film 500 nm thick on a mirror, with no reflection at its front, absorbs 1.0. With only the radiative loss of a perfect absorber with that gap, a film's efficiency would be 2.6%. That is as uncertain as the absorption near the edge.", "The shift exceeds the gap that it corrects, so the strength of the absorption near the edge is uncertain. Where that absorption is strong, the index is uncertain too, even at long wavelengths. In a magnet one shift for all transitions is crude, and those within an ion's own shell, which colour many such crystals, are missing.", "The remaining notes are on the crystal's structure and ground state.", "The crystal's relaxation moved far from the starting structure.", "Another structure of this formula, one from the Materials Project in space group P-1, lies 11 meV per atom below the crystal.", "The magnetic order is undecided, since the lowest states are too close to rank with confidence.", "The gap depends on the order: in r²SCAN+U and on the same k-points, another state, with opposed spins and no net moment, has a gap that is 0.31 eV wider."]}, "run_times": {"this_property": ["HSE06 single point with band energies (15 atoms, 48 k-points, bands at 4 k-points, spin-polarised): 55 s on 16 vCPUs (AMD EPYC).", "r²SCAN+U single point with independent-particle optics (15 atoms, 270 k-points, 111 bands, k·p interpolation between the k-points, spin-polarised): 2.1 min on 16 vCPUs (AMD EPYC).", "r²SCAN+U single point with independent-particle optics (15 atoms, 270 k-points, 1 k-point for the optics, 30 empty bands, spin-polarised): 87 s on 16 vCPUs (AMD EPYC).", "Together these used 71 vCPU-minutes."]}}